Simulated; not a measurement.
{"formula": "ScNi4Bi", "space_group": "F-43m", "property": "electric field gradients and quadrupole couplings", "method": {"name": "r²SCAN", "program": "our DFT code", "known_error": "In our tests on 74 crystals, none a known magnet or with a U, 83 quadrupole couplings lay typically 10% from the measured ones, but small ones can be far off, and in four salts with nearly degenerate d orbitals Fe's Mössbauer splittings were mostly 1.6 to 3 times too large."}, "notes": ["The gradients are for atoms at rest. Vzz is the tensor's principal value of largest size. A coupling is the size of eQVzz/h, for the isotope's tabulated quadrupole moment Q (Stone, IAEA, INDC(NDS)-0833, 2021).", "Spin–orbit coupling is left out, which can move the gradients at and beside Bi. In our tests it moved some heavy elements' by next to nothing, and Bi's in Bi₂Se₃ by over half.", "The gradient at Ni is less sure than the known error says. In our repeats of gradients over 0.3 × 10²¹ V/m² that passed our other checks, our DFT code's and VASP's sizes differed by over a quarter at 17 of 48 sites of Ni and 12 of 44 of Ir, against 4% of all others.", "The gradients are those of the magnetic state, whose order, uneven filling of the orbitals or slight distortion can give a site a gradient or an asymmetry that the structure's symmetry forbids. Where it makes a site's atoms differ, the largest is given. An NQR line leaves out the hyperfine field of that order, which would split it."], "caution": "The crystal's structure or ground state is in some doubt; see the notes after the results.", "values": {"sites": {"Sc": {"Vzz_1e21_V_per_m2": 0.0}, "Ni": {"Vzz_1e21_V_per_m2": -5.56, "asymmetry": 0.0, "Vzz_axis": "along ⟨111⟩", "isotope": "61Ni", "quadrupole_coupling_size_MHz": 21.8, "highest_NQR_line_MHz": 10.9}, "Bi": {"Vzz_1e21_V_per_m2": 0.0}}}, "structure": {"cell": {"a": 6.95}, "sites": [["Sc", "4a", 0, 0, 0], ["Ni", "16e", 0.6259, 0.6259, 0.6259], ["Bi", "4c", 0.25, 0.25, 0.25]], "relaxed_in": "r²SCAN", "starting_structure": "a calculated one from the Alexandria database"}, "ground_state": {"method": "r²SCAN", "program": "our DFT code", "energy_above_hull_meV_per_atom": 144, "magnetic_order": "ferromagnetic", "kind_of_order_is_decided_in_this_method": false}, "notes_on_the_results": {"notes": ["Among the atoms of Ni, Vzz lies along 4 different directions.", "By Löwdin's projections, Ni's d orbitals hold 8.89 electrons, and dxy + dx²−y² − (dxz + dyz)/2 − dz² is +0.05, with z along the axis of Vzz. These counts move charge from anions to cations, so they compare only between sites with like neighbours, and to about 0.03 electron. A positive imbalance makes Vzz more positive, but uneven p orbitals, which aren't counted, often outweigh it.", "The remaining notes are on the crystal's structure and ground state.", "The magnetic order is undecided, since the lowest states are too close to rank with confidence. DFT often gives a metal weak moments that the real one lacks, so this one's may not be real."]}, "run_times": {"this_property": ["Our DFT code, r²SCAN single point with electric field gradients (6 atoms, 17×17×17 k-mesh, spin-polarised): 38 s on 16 vCPUs (AMD EPYC).", "Our DFT code, r²SCAN single point with electric field gradients (6 atoms, 13×13×13 k-mesh, spin-polarised): 71 s on 4 vCPUs (AMD EPYC).", "Our DFT code, r²SCAN single point (6 atoms, 1,024 k-points, spin-polarised): 61 s on 4 vCPUs (AMD EPYC).", "Together these used 19 vCPU-minutes."]}}